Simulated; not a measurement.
{"series": "Core levels after adsorption of the compounds M(NMe2)4 on amorphous Si₃N₄ with 4.3 NH₂ and 4.3 NH per nm²", "what_changes": "the central atom M", "about": "These values are gathered from the members' own records, and the series may have further members that aren't given here. A pair of members is compared in the methods that have both. The methods disagree on it if two put it in opposite orders, each by more than any stated margin, and it's otherwise too close to tell if one is within that margin. Signs are counted likewise. A percentage is null where the mean size is within the margin. Agreement between methods doesn't show that they're right.", "quantities": [{"quantity": "shift of the named atom's line from the free molecule's, in eV", "methods_and_checks": ["Plane-wave PAW DFT in VASP 6.6.1, as the difference of total energies with and without a core hole, corrected on a surface for the hole's periodic images. Each functional takes the same structure, which r²SCAN+rVV10 in our DFT code relaxed, mostly from a learned potential's proposal. Each element's binding energies are tied to one measured line, so the functionals' agreement on their size shows little, and it's their changes between members that test them. The runs have a frozen core, and on our test molecules r²SCAN's 2p shifts of Al, Si, P and S were on average 6 to 7% larger than all-electron PySCF's, by up to 0.6 eV, and some metals' were off by as large a share or more. A small shift whose initial- and final-state parts nearly cancel can be off by a larger one. A member with unlike atoms of an element gives the sort that its note names. Unless the quantity names an element, that atom can be of another element from one member to the next, as the one that binds comes first. Outside metals each face has its own zero, its vacuum level, so a change of binding energy between faces includes that of their potentials, and spectra wouldn't show it as it stands. Members can differ in their site and coverage, and their own records have the known errors."], "members": [{"member": "Ti(NMe2)4", "note": "2p3/2 of Ti in Ti(NMe2)4, bonded to 4 N, and to N of the surface; counted from free Ti(NMe2)4's Ti bonded to 4 N; its own record has a doubt; its sort is unchecked against measurements. Its energy was slow to settle, probably as electrons drifted into a level that the hole pulls down, so every functional's value may include some or all of that transfer.", "HSE06": -0.18, "PBEsol": -0.28}, {"member": "Zr(NMe2)4", "note": "3d5/2 of Zr in Zr(NMe2)4, bonded to 4 N, and to N of the surface; counted from free Zr(NMe2)4's Zr bonded to 4 N; its own record has a doubt; its sort is unchecked against measurements", "r²SCAN": -0.24, "HSE06": -0.23, "PBEsol": -0.31}, {"member": "Mo(NMe2)4", "note": "3d5/2 of Mo in Mo(NMe2)4, bonded to 4 N, and to N of the surface; counted from free Mo(NMe2)4's Mo bonded to 4 N; its own record has a doubt; its sort is unchecked against measurements", "r²SCAN": 0.06, "HSE06": 0.07, "PBEsol": -0.01}, {"member": "Sn(NMe2)4", "note": "3d5/2 of Sn in Sn(NMe2)4, bonded to 4 N, and to N of the surface; counted from free Sn(NMe2)4's Sn bonded to 4 N; its own record has a doubt; its sort is unchecked against measurements. Its energy was slow to settle, probably as electrons drifted into a level that the hole pulls down, so every functional's value may include some or all of that transfer.", "HSE06": -0.42, "PBEsol": -0.61}, {"member": "Hf(NMe2)4", "note": "4f7/2 of Hf in Hf(NMe2)4, bonded to 4 N, and to N of the surface; counted from free Hf(NMe2)4's Hf bonded to 4 N; its sort is unchecked against measurements", "r²SCAN": -0.11, "HSE06": -0.12, "PBEsol": -0.19}]}, {"quantity": "N 1s binding energy from the clean face's vacuum level, in eV", "methods_and_checks": ["Plane-wave PAW DFT in VASP 6.6.1, as the difference of total energies with and without a core hole, corrected on a surface for the hole's periodic images. Each functional takes the same structure, which r²SCAN+rVV10 in our DFT code relaxed, mostly from a learned potential's proposal. Each element's binding energies are tied to one measured line, so the functionals' agreement on their size shows little, and it's their changes between members that test them. The runs have a frozen core, and on our test molecules r²SCAN's 2p shifts of Al, Si, P and S were on average 6 to 7% larger than all-electron PySCF's, by up to 0.6 eV, and some metals' were off by as large a share or more. A small shift whose initial- and final-state parts nearly cancel can be off by a larger one. A member with unlike atoms of an element gives the sort that its note names. Unless the quantity names an element, that atom can be of another element from one member to the next, as the one that binds comes first. Outside metals each face has its own zero, its vacuum level, so a change of binding energy between faces includes that of their potentials, and spectra wouldn't show it as it stands. Members can differ in their site and coverage, and their own records have the known errors."], "members": [{"member": "Ti(NMe2)4", "note": "1s of N in Ti(NMe2)4, bonded to 2 C and Ti, and to Si of the surface; its own record has a doubt; its sort is unchecked against measurements", "r²SCAN": 403.42, "HSE06": 403.53, "PBEsol": 403.49}, {"member": "Zr(NMe2)4", "note": "1s of N in Zr(NMe2)4, bonded to 2 C and Zr, and to Si of the surface; its own record has a doubt; its sort is unchecked against measurements", "r²SCAN": 403.46, "HSE06": 403.56, "PBEsol": 403.54}, {"member": "Mo(NMe2)4", "note": "1s of N in Mo(NMe2)4, bonded to 2 C and Mo, and to Si of the surface; its own record has a doubt; its sort is unchecked against measurements", "r²SCAN": 403.52, "HSE06": 403.64, "PBEsol": 403.62}, {"member": "Sn(NMe2)4", "note": "1s of N in Sn(NMe2)4, bonded to 2 C and Sn, and to Si of the surface; its own record has a doubt; its sort is unchecked against measurements", "r²SCAN": 403.61, "HSE06": 403.7, "PBEsol": 403.67}, {"member": "Hf(NMe2)4", "note": "1s of N in Hf(NMe2)4, bonded to 2 C and Hf, and to Si of the surface; its sort is unchecked against measurements", "r²SCAN": 403.57, "HSE06": 403.67, "PBEsol": 403.64}], "agreement": {"margin": 0.1, "all methods": {"on_each_member's_sign": {"agree": 5, "disagree": 0}, "on_each_pair's_order": {"agree": 3, "disagree": 0, "too_close_to_tell": 7}}, "HSE06 against r²SCAN": {"on_each_member's_sign": {"agree": 5, "disagree": 0}, "on_each_pair's_order": {"agree": 4, "disagree": 0, "too_close_to_tell": 6}, "mean_difference": 0.104, "mean_absolute_difference_as_percent_of_the_mean_size": 0.0, "mean_absolute_difference_in_changes_between_members_as_percent_of_their_mean_size": null}, "PBEsol against r²SCAN": {"on_each_member's_sign": {"agree": 5, "disagree": 0}, "on_each_pair's_order": {"agree": 3, "disagree": 0, "too_close_to_tell": 7}, "mean_difference": 0.076, "mean_absolute_difference_as_percent_of_the_mean_size": 0.0, "mean_absolute_difference_in_changes_between_members_as_percent_of_their_mean_size": null}}}, {"quantity": "C 1s binding energy from the clean face's vacuum level, in eV", "methods_and_checks": ["Plane-wave PAW DFT in VASP 6.6.1, as the difference of total energies with and without a core hole, corrected on a surface for the hole's periodic images. Each functional takes the same structure, which r²SCAN+rVV10 in our DFT code relaxed, mostly from a learned potential's proposal. Each element's binding energies are tied to one measured line, so the functionals' agreement on their size shows little, and it's their changes between members that test them. The runs have a frozen core, and on our test molecules r²SCAN's 2p shifts of Al, Si, P and S were on average 6 to 7% larger than all-electron PySCF's, by up to 0.6 eV, and some metals' were off by as large a share or more. A small shift whose initial- and final-state parts nearly cancel can be off by a larger one. A member with unlike atoms of an element gives the sort that its note names. Unless the quantity names an element, that atom can be of another element from one member to the next, as the one that binds comes first. Outside metals each face has its own zero, its vacuum level, so a change of binding energy between faces includes that of their potentials, and spectra wouldn't show it as it stands. Members can differ in their site and coverage, and their own records have the known errors."], "members": [{"member": "Ti(NMe2)4", "note": "1s of C in Ti(NMe2)4, bonded to 3 H and N; its own record has a doubt; its sort is unchecked against measurements", "r²SCAN": 290.01, "HSE06": 290.03, "PBEsol": 289.93}, {"member": "Zr(NMe2)4", "note": "1s of C in Zr(NMe2)4, bonded to 3 H and N; the mean of 1 at 289.10 and 7 at 290.13 in r²SCAN; its own record has a doubt; its sort is unchecked against measurements", "r²SCAN": 290.01, "HSE06": 290.03, "PBEsol": 289.95}, {"member": "Mo(NMe2)4", "note": "1s of C in Mo(NMe2)4, bonded to 3 H and N; its own record has a doubt; its sort is unchecked against measurements", "r²SCAN": 289.96, "HSE06": 290.02, "PBEsol": 289.85}, {"member": "Sn(NMe2)4", "note": "1s of C in Sn(NMe2)4, bonded to 3 H and N; its own record has a doubt; its sort is unchecked against measurements", "r²SCAN": 290.09, "HSE06": 290.13, "PBEsol": 290.02}, {"member": "Hf(NMe2)4", "note": "1s of C in Hf(NMe2)4, bonded to 3 H and N; the mean of 1 at 289.25 and 7 at 289.87 in r²SCAN; its sort is unchecked against measurements", "r²SCAN": 289.79, "HSE06": 289.83, "PBEsol": 289.68}], "agreement": {"margin": 0.1, "all methods": {"on_each_member's_sign": {"agree": 5, "disagree": 0}, "on_each_pair's_order": {"agree": 5, "disagree": 0, "too_close_to_tell": 5}}, "HSE06 against r²SCAN": {"on_each_member's_sign": {"agree": 5, "disagree": 0}, "on_each_pair's_order": {"agree": 5, "disagree": 0, "too_close_to_tell": 5}, "mean_difference": 0.036, "mean_absolute_difference_as_percent_of_the_mean_size": 0.0, "mean_absolute_difference_in_changes_between_members_as_percent_of_their_mean_size": 15.4}, "PBEsol against r²SCAN": {"on_each_member's_sign": {"agree": 5, "disagree": 0}, "on_each_pair's_order": {"agree": 5, "disagree": 0, "too_close_to_tell": 5}, "mean_difference": -0.086, "mean_absolute_difference_as_percent_of_the_mean_size": 0.0, "mean_absolute_difference_in_changes_between_members_as_percent_of_their_mean_size": 21.5}}}, {"quantity": "shift from the substrate's own line, of a surface atom that the species has changed, in eV", "methods_and_checks": ["Plane-wave PAW DFT in VASP 6.6.1, as the difference of total energies with and without a core hole, corrected on a surface for the hole's periodic images. Each functional takes the same structure, which r²SCAN+rVV10 in our DFT code relaxed, mostly from a learned potential's proposal. Each element's binding energies are tied to one measured line, so the functionals' agreement on their size shows little, and it's their changes between members that test them. The runs have a frozen core, and on our test molecules r²SCAN's 2p shifts of Al, Si, P and S were on average 6 to 7% larger than all-electron PySCF's, by up to 0.6 eV, and some metals' were off by as large a share or more. A small shift whose initial- and final-state parts nearly cancel can be off by a larger one. A member with unlike atoms of an element gives the sort that its note names. Unless the quantity names an element, that atom can be of another element from one member to the next, as the one that binds comes first. Outside metals each face has its own zero, its vacuum level, so a change of binding energy between faces includes that of their potentials, and spectra wouldn't show it as it stands. Members can differ in their site and coverage, and their own records have the known errors."], "members": [{"member": "Ti(NMe2)4", "note": "2p3/2 of surface Si bonded to 3 N, and to N of the species; its own record has a doubt; its sort is unchecked against measurements", "r²SCAN": 0.73, "HSE06": 0.79, "PBEsol": 0.67}, {"member": "Zr(NMe2)4", "note": "2p3/2 of surface Si bonded to 3 N, and to N of the species; its own record has a doubt; its sort is unchecked against measurements", "r²SCAN": 0.7, "HSE06": 0.75, "PBEsol": 0.64}, {"member": "Mo(NMe2)4", "note": "2p3/2 of surface Si bonded to 3 N, and to N of the species; its own record has a doubt; its sort is unchecked against measurements", "r²SCAN": 0.77, "HSE06": 0.84, "PBEsol": 0.7}, {"member": "Sn(NMe2)4", "note": "2p3/2 of surface Si bonded to 3 N, and to N of the species; its own record has a doubt; its sort is unchecked against measurements", "r²SCAN": 0.88, "HSE06": 0.93, "PBEsol": 0.82}, {"member": "Hf(NMe2)4", "note": "2p3/2 of surface Si bonded to 3 N, and to N of the species; its sort is unchecked against measurements", "r²SCAN": 0.8, "HSE06": 0.86, "PBEsol": 0.75}], "agreement": {"margin": 0.1, "all methods": {"on_each_member's_sign": {"agree": 5, "disagree": 0}, "on_each_pair's_order": {"agree": 2, "disagree": 0, "too_close_to_tell": 8}}, "HSE06 against r²SCAN": {"on_each_member's_sign": {"agree": 5, "disagree": 0}, "on_each_pair's_order": {"agree": 2, "disagree": 0, "too_close_to_tell": 8}, "mean_difference": 0.058, "mean_absolute_difference_as_percent_of_the_mean_size": 7.5, "mean_absolute_difference_in_changes_between_members_as_percent_of_their_mean_size": null}, "PBEsol against r²SCAN": {"on_each_member's_sign": {"agree": 5, "disagree": 0}, "on_each_pair's_order": {"agree": 3, "disagree": 0, "too_close_to_tell": 7}, "mean_difference": -0.06, "mean_absolute_difference_as_percent_of_the_mean_size": 7.7, "mean_absolute_difference_in_changes_between_members_as_percent_of_their_mean_size": null}}}]}